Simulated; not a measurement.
{"formula": "YbCo2Ge2", "space_group": "I4/mmm", "property": "magnetic ground state among collinear orders", "method": {"name": "r²SCAN", "program": "dft", "known_error": "On metals of V to Ni other than oxides and halides in our tests, it told rightly whether a magnet has a net moment or is an antiferromagnet in 82 of 96, made strong magnets' net moments 14% too large on average, and gave moments to 13 of 22 that have no magnetic order."}, "notes": ["The moments are spins alone, and a site's is that within a sphere whose radius is about 0.4 of its atom's shortest bond.", "The values with spin–orbit coupling rest on a further run, with no atom moved and the spins started along c. All the others leave it out.", "Moments that are too large can reverse the polarisation's sign, as they do in iron.", "r²SCAN binds trivalent Yb too weakly, by about 0.6 eV for each Yb atom beyond its usual error, and divalent YbCl₂ by 0.4, in our tests against measurement. It also puts Yb's filled 4f levels too high, which narrows the gap of a compound of divalent Yb or closes it.", "In our tests r²SCAN made most magnetic metals' net moments too large, a few by over half. A weak moment can be several times too large, and even a large one may not be real."], "caution": "Some of these results are doubtful; see the notes after them.", "values": {"magnetic_order": "ferrimagnetic", "kind_of_order_is_decided_in_this_method": false, "net_moment_μB_per_formula_unit": 0.06, "magnetisation_T": 0.009, "site_moments_μB": {"Yb": 0.06, "Co": [0.45, -0.45]}, "spin_polarisation_at_fermi_level_percent": -14, "with_spin_orbit": {"sizes_of_spin_moments_μB": {"Co": 0.47}, "net_spin_moment_μB_per_formula_unit": 0.1}, "without_it_on_the_same_k_points": {"sizes_of_spin_moments_μB": {"Co": 0.45}, "net_spin_moment_μB_per_formula_unit": 0.14}, "list_of_orders": [{"order": "the ground state's order (spins opposed in all of the Co–Co pairs at 2.76 Å and none at 5.06 Å)", "energy_meV_per_magnetic_atom": -0.2}, {"order": "no moments", "energy_meV_per_magnetic_atom": -0.1}, {"order": "parallel spins (no moment on Co)", "energy_meV_per_magnetic_atom": 0}, {"order": "spins opposed in all of the Co–Co pairs at 2.76 Å and all at 5.06 Å (0.2 μB on Co)", "energy_meV_per_magnetic_atom": 0.0}]}, "structure": {"cell": {"a": 3.917, "c": 10.126}, "sites": [["Yb", "2a", 0, 0, 0], ["Co", "4d", 0, 0.5, 0.25], ["Ge", "4e", 0, 0, 0.371]], "relaxed_in": "r²SCAN", "starting_structure": "a calculated one from the Materials Project"}, "ground_state": {"method": "r²SCAN", "program": "dft", "energy_above_hull_meV_per_atom": 0}, "notes_on_the_results": {"notes": ["By their coarse meshes of k-points, the list's energies can be several meV off.", "The polarisation is averaged over about 0.1 eV, and is negative since it favours the minority spin.", "The magnetic order is undecided, since the lowest states are too close to rank with confidence. The values are for one of them. Spins are opposed in all of the Co–Co pairs at 2.77 Å and in none at 3.92 Å. DFT often gives a metal weak moments that the real one lacks, so this one's may not be real.", "This is the lowest state found from ten collinear starts. The list's distances and energies, per Co, are from rougher runs with fewer k-points, on the structure relaxed from parallel spins. With the two compared states relaxed and with the full k-points, this state lies 0.5 meV per Co below the state without moments.", "Spin–orbit coupling takes the ground state's density of states at the Fermi level from 0.62 to 1.32 per eV per atom. So large a change may come from a sharp peak, and is then unreliable."]}}